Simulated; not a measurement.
{"formula": "C9H13ClN2O6", "space_group": "P2_1", "property": "relaxed structure and formation energy", "method": {"name": "r²SCAN+rVV10", "program": "dft", "known_error": "On molecular and organic crystals with hydrogen in our tests, none with a Hubbard U, it put 14 formation energies 0.1 eV per atom below their measured enthalpies, and made volumes 5% too small, on average. Its competing phases and elements may have used any of our builds. Put on one zero, their energies agreed within 0.13 meV per atom in nine of ten, but about one magnetic run in fifty ended in another state."}, "notes": ["The hull is built from a list of measured and predicted phases of these elements, in the same method. Most of those were relaxed by a learned potential and then loosely by DFT, which in a few left the potential's cell as it was.", "The formation energy leaves out zero-point energy, which matters with so much hydrogen, and in our tests those of compounds rich in N–H bonds lay 0.06 to 0.19 eV per atom below their measured enthalpies.", "The cohesive energy is relative to free atoms, and not to free molecules.", "An organic compound can lie far above the hull and still keep, since its bonds change only over high barriers.", "The groups are judged by their atoms' distances, and leave out bonds to metals.", "A label such as C1 counts that element's sites, in the structure's order.", "The formation energy is relative to graphite, H₂ molecules, O₂ molecules, N₂ molecules and Cl₂ molecules.", "Our list of phases has no other structure of this formula, so none was compared.", "In a crystal of molecules, the gap in r²SCAN+rVV10 was typically 35 to 45% narrower than by G₀W₀ in our tests."], "structure": {"cell": {"a": 7.897, "b": 4.912, "c": 15.701, "beta": 104.48}, "sites": [["C", "2a", 0.0114, 0, 0.1655], ["C", "2a", 0.0913, 0.2379, 0.8552], ["C", "2a", 0.1648, 0.1133, 0.6734], ["C", "2a", 0.1685, 0.1474, 0.5865], ["C", "2a", 0.266, 0.2803, 0.7387], ["C", "2a", 0.2706, 0.2343, 0.8342], ["C", "2a", 0.275, 0.3503, 0.5659], ["C", "2a", 0.373, 0.4795, 0.7162], ["C", "2a", 0.3785, 0.5168, 0.6295], ["H", "2a", 0.0022, 0.1601, 0.9655], ["H", "2a", 0.0123, 0.0707, 0.8209], ["H", "2a", 0.084, -0.0465, 0.6901], ["H", "2a", 0.0926, 0.0192, 0.5348], ["H", "2a", 0.1738, 0.188, 0.2576], ["H", "2a", 0.1851, 0.3456, 0.9882], ["H", "2a", 0.1932, 0.01, 0.9678], ["H", "2a", 0.3041, 0.5397, 0.2144], ["H", "2a", 0.3153, 0.55, 0.3164], ["H", "2a", 0.3529, 0.3917, 0.8738], ["H", "2a", 0.4525, 0.6081, 0.7667], ["H", "2a", 0.4649, -0.0056, 0.8834], ["H", "2a", 0.4608, 0.6714, 0.6116], ["O", "2a", 0.0123, 0.1697, 0.1091], ["O", "2a", 0.0973, 0.018, 0.2482], ["O", "2a", 0.1855, 0.236, 0.4193], ["O", "2a", 0.3064, 0.43, 0.2665], ["O", "2a", 0.338, 0.9712, 0.8616], ["O", "2a", 0.3674, 0.5711, 0.4552], ["N", "2a", 0.121, 0.1851, 0.9504], ["N", "2a", 0.2766, 0.3876, 0.4742], ["Cl", "2a", 0.2939, 0.6807, 0.0785]], "relaxed_in": "r²SCAN+rVV10", "before_relaxation": {"source": "a measured one from the Crystallography Open Database", "space_group": "P2_1", "cell": {"a": 8.129, "b": 5.056, "c": 15.848, "beta": 104.63}, "sites": [["C", "2a", 0.0034, 0, 0.165], ["C", "2a", 0.0972, 0.2448, 0.8561], ["C", "2a", 0.172, 0.1235, 0.6782], ["C", "2a", 0.1743, 0.1546, 0.5914], ["C", "2a", 0.2685, 0.2897, 0.7419], ["C", "2a", 0.2734, 0.2506, 0.8371], ["C", "2a", 0.2774, 0.3483, 0.5708], ["C", "2a", 0.3717, 0.4801, 0.7189], ["C", "2a", 0.3767, 0.5111, 0.6324], ["H", "2a", 0.032, 0.1709, 0.9615], ["H", "2a", 0.034, 0.1159, 0.8304], ["H", "2a", 0.09, 0.0099, 0.6899], ["H", "2a", 0.112, 0.0509, 0.548], ["H", "2a", 0.147, 0.1389, 0.257], ["H", "2a", 0.174, 0.3309, 0.9905], ["H", "2a", 0.186, 0.0599, 0.9639], ["H", "2a", 0.29, 0.4809, 0.2194], ["H", "2a", 0.307, 0.4939, 0.309], ["H", "2a", 0.343, 0.3709, 0.8692], ["H", "2a", 0.445, 0.5839, 0.7648], ["H", "2a", 0.448, 0.0219, 0.8856], ["H", "2a", 0.453, 0.6679, 0.62], ["O", "2a", 0.0052, 0.1656, 0.1103], ["O", "2a", 0.0873, 0.0144, 0.2467], ["O", "2a", 0.1882, 0.2329, 0.4254], ["O", "2a", 0.291, 0.4226, 0.264], ["O", "2a", 0.3448, 0.9996, 0.867], ["O", "2a", 0.3691, 0.5501, 0.4595], ["N", "2a", 0.1227, 0.1916, 0.9505], ["N", "2a", 0.2786, 0.3793, 0.4787], ["Cl", "2a", 0.2848, 0.679, 0.0775]]}}, "values": {"formation_energy_eV_per_atom": -0.451, "energy_above_hull_meV_per_atom": 270, "cohesive_energy_eV_per_atom": 4.57, "band_gap_eV": 2.88, "gap_is_direct": true, "least_direct_gap_eV": 2.88, "density_g_per_cm3": 1.58, "volume_Å3_per_atom": 9.51, "magnetic_order": "none", "covalent_groups_of_non_metals_per_formula_unit": {"C9H11N2O5": 1, "H2O": 1}, "dimensions_of_bonding": 0, "is_polar": true, "nearest_neighbours_Å": {"H–O": 0.97, "H–N": 1.03, "C–H": 1.08, "C–O": 1.22, "O–N": 1.23, "C–C": 1.38, "H–Cl": 2.06}, "neighbours": {"C1": "2 O at 1.22 and 1.31 Å (125° apart) and 1 C at 1.51 Å", "C2": "1 H at 1.09 Å, 1 N at 1.48 Å and 2 C at 1.51 and 1.53 Å", "C3, C4, C8 and C9": "1 H at 1.08 Å and 2 C at 1.38 to 1.40 Å (C–C–C 118 to 121°)", "C5": "3 C (1 at 1.39, 1 at 1.40 and 1 at 1.51 Å)", "C6": "1 H at 1.10 Å, 1 O at 1.42 Å and 2 C at 1.51 and 1.53 Å", "C7": "2 C at 1.39 Å and 1 N at 1.45 Å", "H1": "1 N at 1.03 Å, facing 1 O at 2.24 Å (N–H···O 115°)", "H2, H3, H4, H10, H11 and H13": "1 C at 1.08 to 1.10 Å", "H5": "1 O at 1.02 Å, facing 1 O at 1.57 Å (O–H···O 173°)", "H6": "1 N at 1.04 Å, facing 1 Cl at 2.20 Å (N–H···Cl 172°)", "H7": "1 N at 1.03 Å, facing 1 Cl at 2.36 Å (N–H···Cl 146°)", "H8 and H12": "1 O at 0.98 Å, facing 1 Cl at 2.06 to 2.23 Å (O–H···Cl 160 to 165°)", "H9": "1 O at 0.97 Å, facing 1 O at 2.12 Å (O–H···O 145°)", "O1": "1 C at 1.22 Å", "O2 and O5": "1 H at 0.98 to 1.02 Å and 1 C at 1.31 to 1.42 Å", "O3 and O6": "1 N at 1.23 Å", "O4": "2 H at 0.97 and 0.98 Å (109° apart)", "N1": "3 H (2 at 1.03 and 1 at 1.04 Å) and 1 C at 1.48 Å", "N2": "2 O at 1.23 Å (123° apart) and 1 C at 1.45 Å", "Cl": "1 H at 2.06 Å"}, "lowest_mixture_of_other_formulas": [{"formula": "NH4HCO3", "space_group": "Pccn", "share_of_atoms": 0.323, "formation_energy_eV_per_atom": -0.965, "structure_is_from": "the Materials Project"}, {"formula": "C", "share_of_atoms": 0.242}, {"formula": "H2O", "space_group": "R-3", "share_of_atoms": 0.194, "formation_energy_eV_per_atom": -1.067, "structure_is_from": "the Materials Project"}, {"formula": "NH4Cl", "space_group": "P-43m", "share_of_atoms": 0.194, "formation_energy_eV_per_atom": -0.706, "structure_is_from": "the Materials Project"}, {"formula": "CO2", "space_group": "Pa-3", "share_of_atoms": 0.048, "formation_energy_eV_per_atom": -1.384, "structure_is_from": "the Materials Project"}], "energy_above_that_mixture_meV_per_atom": 270}, "measured": ["Measured at an unlisted temperature: a = 8.129 Å, b = 5.056 Å, c = 15.848 Å and β = 104.63° (Gaumet et al., Acta Crystallographica E, 2008; COD 2218369). The relaxed volume is 6.4% smaller. In the measured cell, the relaxed fractional coordinates put every atom but H within 0.17 Å of its measured place, and every H within 0.35 Å. A measured place of H is often rough, above all where it was found with X-rays, which hardly see H and put it too near the atom that it is bonded to."], "notes_on_the_results": {"notes": ["DFT reaches this structure both by itself and after a learned potential has taken the relaxation's first steps. No distortion of lower symmetry was looked for, except any that an order of spins or orbitals brings, so the crystal may be unstable against one.", "Its volume ends 6% smaller than in the measured structure from which it began. The calculation leaves out thermal and zero-point expansion.", "The strongest bonds, judged by their lengths, form separate C₉H₁₁O₅N₂ and H₂O groups and single Cl atoms, and the shortest contact between those is H–O at 1.57 Å. Between atoms other than H it is O–O at 2.58 Å.", "No moments survive from a start with parallel spins.", "The band gap is direct, at a point near k = (0.04, 0.48, 0). The conduction bands are as low at a point near k = (0, 0.44, 0.48), to within 0.01 eV. Here k is in the reciprocal axes of the conventional cell."]}, "run_times": {"relaxation_and_ground_state": ["The learned potential PET-MAD, first guess at the structure, which DFT may not use (62 atoms): 32 s on 4 vCPUs (Intel Xeon).", "r²SCAN+rVV10 single point, 2 runs (62 atoms, 18 k-points, spin-polarised): 22 s each on 16 vCPUs (AMD EPYC).", "r²SCAN+rVV10 relaxation, 4 runs (62 atoms): from 19 s (12 k-points, 5 steps) to 44 s (18 k-points, 14 steps) on 16 vCPUs (AMD EPYC), summing to 2.0 min.", "r²SCAN+rVV10 single point with band energies, 3 runs (62 atoms, 18 k-points): from 14 s (bands at 8 k-points) to 42 s (bands at 72 k-points) on 16 vCPUs (AMD EPYC), summing to 82 s.", "Together these used 67 vCPU-minutes."]}}